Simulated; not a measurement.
{"formula": "U3Ni4Si4", "space_group": "Immm", "property": "orbital make-up of the electronic states", "method": {"name": "r²SCAN, with Löwdin's projections of the states", "program": "our DFT code", "known_error": "In our tests on 61 crystals, our DFT code and VASP agreed within 0.05 eV on a centre and 1 point on a share nine times in ten, but another choice of orbitals often changes a share by 10 to 60% of itself, and typically moves a centre by 0.1 eV, or by 0.3 for an early metal's d and 0.7 for a metal's p."}, "notes": ["Our DFT code projects the states on free atoms' orbitals, made orthogonal by Löwdin's method, and our own script averages over energy, so counts and shares are approximate.", "A shell's centre is the mean energy of the middle 80% of its filled states, over all its element's atoms, and its marks are the means around their 10% and 90% points. Its count includes its share of the bonds, so a formally empty shell has one too.", "Energies are from the Fermi level, and states are counted down to −12 eV, or −17 for U 6d and Si 3p. A shell may have gaps between its marks, so its centre is a mean and needn't be a level. Weight in a distant band can pull a mark far out, and the centre too.", "In reality the 5f states of U are much changed by spin–orbit coupling and by correlation, which are left out, so their figures are only a rough guide.", "Densities of states are of both spins, and are converged to about 5%, except beside narrow peaks and in dips. Those at the Fermi level are averaged over about 0.1 eV, so beside a steep edge they take in its tail.", "The rest of the states lies in shells that aren't named, such as most elements' outer s, or in no orbital, as between the atoms. Most metals' empty p shells aren't projected on, so their neighbours' counts and shares take in part of that weight.", "The d shell of U is wide enough to take in part of the neighbours' states, so its weight in the filled states and at the Fermi level can be too high.", "The remaining notes are on the crystal's structure and ground state.", "A partly filled 5f shell has several states in r²SCAN, and a calculation can end in one that is up to 0.1 eV per atom above the lowest, with another gap and another ranking of the magnetic orders. In our tests, r²SCAN's volumes for metals with moments on uranium ran from 4% too small to 7% too large.", "DFT can miss strong correlation in the 5f bands of uranium, so the real states at the Fermi level may be quite different.", "r²SCAN can give a metal moments that are too large, or that the real one lacks, and can choose the wrong order."], "caution": "The crystal's structure or ground state is in some doubt; see the notes after the results.", "structure": {"cell": {"a": 3.981, "b": 3.995, "c": 22.959}, "sites": [["U", "2a", 0, 0, 0], ["U", "4j", 0.5, 0, 0.3497], ["Ni", "4i", 0, 0, 0.2493], ["Ni", "4j", 0.5, 0, 0.0978], ["Si", "4i", 0, 0, 0.4485], ["Si", "4j", 0.5, 0, 0.1979]], "relaxed_in": "r²SCAN", "starting_structure": "a calculated one from the Materials Project"}, "values": {"filled_shells": {"U 6d": {"electrons_per_atom": 2.9, "centre_eV": -2.93, "lower_mark_eV": -7.8, "upper_mark_eV": -0.5}, "U 5f": {"electrons_per_atom": 2.8, "centre_eV": -0.7, "lower_mark_eV": -2.5, "upper_mark_eV": -0.1}, "Ni 3d": {"electrons_per_atom": 8.8, "centre_eV": -2.4, "lower_mark_eV": -3.8, "upper_mark_eV": -1.1}, "Si 3p": {"electrons_per_atom": 2.8, "centre_eV": -3.19, "lower_mark_eV": -5.6, "upper_mark_eV": -0.8}}, "states_at_the_fermi_level_per_eV_per_atom": 0.99, "mean_states_per_eV_per_atom_in_ranges_from_the_fermi_level": {"−1.5 to 0 eV": 1.1, "−0.3 to 0 eV": 1.1, "0 to 0.3 eV": 0.91, "0 to 1.5 eV": 1.23}, "shares_at_the_fermi_level_percent": {"U 5f": 57, "Ni 3d": 17, "U 6d": 13, "Si 3p": 10, "the rest": 4}, "states_at_the_fermi_level_per_eV_per_atom_of_its_element": {"U 6d": 0.47, "U 5f": 2.06, "Ni 3d": 0.45, "Si 3p": 0.26}}, "ground_state": {"method": "r²SCAN", "program": "our DFT code", "energy_above_hull_meV_per_atom": 36, "magnetic_order": "antiferromagnetic"}, "notes_on_the_results": {"notes": ["Within 1.5 eV of the Fermi level the density of states, per eV and atom and averaged over about 0.1 eV, is highest (2.33) at the upper end of that range. Within 1.5 eV of the Fermi level it is lowest (0.59) at +0.55 eV.", "The remaining notes are on the crystal's structure and ground state.", "The ground state's moments on uranium are the spins alone, without the orbital moments that spin–orbit coupling brings. The real moments on uranium, and their order, may be quite different, and in many such metals they vanish.", "In its magnetic order, a distortion shifts atoms by up to 0.06 Å, which is averaged out in the structure that is given."]}, "run_times": {"this_property": ["Our DFT code, r²SCAN single point with density of states, with its SCF unconverged (22 atoms, 405 k-points, 2,601-point k-mesh for the density of states, spin-polarised): 6.1 min on 16 vCPUs (AMD EPYC).", "Our DFT code, r²SCAN single point with density of states (22 atoms, 405 k-points, 2,601-point k-mesh for the density of states, spin-polarised): 22 min on 32 vCPUs (AMD EPYC).", "Together these used 13 vCPU-hours."]}}